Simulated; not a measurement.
{"formula": "Sb2Se2BrCl", "space_group": "P3m1", "property": "effective masses", "method": {"name": "r²SCAN+rVV10 without spin–orbit coupling or phonons, as the bare bands' conductivity masses, averaged over each edge's carriers at 300 K", "program": "The DFT code and BoltzTraP2 26.3.1", "known_error": "In our tests against HSE06 with spin–orbit coupling, r²SCAN's mean masses were 8% off for the electrons of 12 semiconductors and 13% off for the holes of nine, which were mostly too light."}, "notes": ["A carrier's mass is the harmonic mean over directions.", "The distance to the next band is the least at one k-point, among the states within 0.1 eV of the edge.", "Spin–orbit coupling on its heavy atoms can change the masses markedly.", "Coordinates of k are in the reciprocal axes of the conventional cell.", "The remaining notes are on the crystal's structure and ground state.", "With spin–orbit coupling a gap in r²SCAN+rVV10 is usually too narrow, so it needn't be nearer the real one than the gap without."], "caution": "The crystal's structure or ground state is in some doubt; see the notes after the results.", "values": {"electron_mass_mₑ": 0.34, "electron_masses_by_direction_mₑ": {"in the ab plane": 0.25, "along c": 1.6}, "electron_density_of_states_mass_mₑ": 0.42, "effective_density_of_conduction_states_at_300_K_per_cm3": 6.7e+18, "conduction_bottom_at": "Γ", "distance_to_the_next_conduction_band_eV": 0.28, "hole_mass_mₑ": 1.0, "hole_masses_by_direction_mₑ": {"in the ab plane": 1.4, "along c": 0.64}, "hole_density_of_states_mass_mₑ": 2.1, "effective_density_of_valence_states_at_300_K_per_cm3": 7.6e+19, "valence_top_at": "near k = (0.04, 0.04, 0)", "distance_to_the_next_valence_band_eV": 0.51}, "structure": {"cell": {"a": 3.997, "c": 12.545}, "sites": [["Sb", "1a", 0, 0, 0], ["Sb", "1b", "1/3", "2/3", 0.4866], ["Se", "1a", 0, 0, 0.3645], ["Se", "1b", "1/3", "2/3", 0.8774], ["Br", "1c", "2/3", "1/3", 0.6409], ["Cl", "1c", "2/3", "1/3", 0.1377]], "relaxed_in": "r²SCAN+rVV10", "starting_structure": "a calculated one from the Open Quantum Materials Database"}, "ground_state": {"method": "r²SCAN+rVV10", "program": "dft", "energy_above_hull_meV_per_atom": 45, "magnetic_order": "none"}, "notes_on_the_results": {"notes": ["The remaining notes are on the crystal's structure and ground state.", "At its size, the gap in r²SCAN+rVV10 is typically 20 to 40% too narrow, by our tests, and can be under half the real one."]}, "run_times": {"this_property": ["r²SCAN+rVV10 single point with band energies, 4 runs (6 atoms, 72 k-points): from 4 s (bands at 1 k-point) to 8 s (bands at 120 k-points) on 4 vCPUs (AMD EPYC), summing to 26 s.", "r²SCAN+rVV10 single point with band energies, 2 runs (6 atoms, 72 k-points, bands at 320 k-points): 12 to 24 s each on 16 vCPUs (Intel Xeon).", "BoltzTraP2, band interpolation and Boltzmann transport (6 atoms, 4 bands, 261 irreducible k-points): 5 s on 4 vCPUs (AMD EPYC).", "Together these used 12 vCPU-minutes."]}}